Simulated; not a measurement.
{"formula": "Ba2TiGe2O8", "space_group": "P4bm", "property": "electric field gradients and quadrupole couplings", "method": {"name": "r²SCAN", "program": "dft", "known_error": "In our tests on 74 crystals, 83 quadrupole couplings of various elements lay typically 10% from the measured ones, and within 25% four times in five, though small ones can be far off."}, "notes": ["The gradients are for atoms at rest. Vzz is the tensor's principal value of largest size. A coupling is the size of eQVzz/h, for the isotope's tabulated quadrupole moment Q (Stone, IAEA, INDC(NDS)-0833, 2021). A site's number counts its element's sites in the structure's order.", "The remaining notes are on the crystal's structure and ground state.", "A measured crystal that otherwise matches it is reported with a distortion to a lower symmetry, which the calculated one lacks.", "In a wide-gap oxide of Ti, V, Nb, Ta, Mo or W, the gap in r²SCAN is typically 0 to 15% below the measured edge of absorption, by our tests."], "caution": "Some of these results are doubtful; see the notes after them.", "values": {"sites": {"Ba": {"Vzz_1e21_V_per_m2": -15.7, "asymmetry": 0.32, "isotope": "137Ba", "quadrupole_coupling_size_MHz": 89.7, "highest_NQR_line_MHz": 45.6}, "Ti": {"Vzz_1e21_V_per_m2": 0.98, "asymmetry": 0.0, "Vzz_axis": "along c (towards a neighbouring O)", "isotope": "49Ti", "quadrupole_coupling_size_MHz": 5.84, "highest_NQR_line_MHz": 1.25}, "Ge": {"Vzz_1e21_V_per_m2": -8.48, "asymmetry": 0.9, "isotope": "73Ge", "quadrupole_coupling_size_MHz": 40.2, "highest_NQR_line_MHz": 6.24}, "O1": {"Vzz_1e21_V_per_m2": -1.71, "asymmetry": 0.0, "isotope": "17O", "quadrupole_coupling_size_MHz": 1.06, "highest_NQR_line_MHz": 0.317}, "O2": {"Vzz_1e21_V_per_m2": 9.02, "asymmetry": 0.49, "isotope": "17O", "quadrupole_coupling_size_MHz": 5.58, "highest_NQR_line_MHz": 1.61}, "O3": {"Vzz_1e21_V_per_m2": 10.0, "asymmetry": 0.02, "isotope": "17O", "quadrupole_coupling_size_MHz": 6.21, "highest_NQR_line_MHz": 1.86}, "O4": {"Vzz_1e21_V_per_m2": 8.41, "asymmetry": 0.25, "isotope": "17O", "quadrupole_coupling_size_MHz": 5.21, "highest_NQR_line_MHz": 1.54}}}, "structure": {"cell": {"a": 8.762, "c": 5.366}, "sites": [["Ba", "4c", 0.172, 0.672, 0], ["Ti", "2a", 0, 0, 0.4425], ["Ge", "4c", 0.3681, 0.8681, 0.4784], ["O", "2a", 0, 0, 0.7568], ["O", "2b", 0.5, 0, 0.3416], ["O", "4c", 0.3729, 0.8729, 0.7971], ["O", "8d", 0.0807, 0.1985, 0.3297]], "relaxed_in": "r²SCAN", "starting_structure": "a calculated one from the Materials Project"}, "ground_state": {"method": "r²SCAN", "program": "dft", "energy_above_hull_meV_per_atom": 9, "magnetic_order": "none"}, "notes_on_the_results": {"notes": ["Where the asymmetry is near 1, Vzz's sign and axis say little."]}, "run_times": {"this_property": ["r²SCAN single point with electric field gradients (26 atoms, 90 k-points): 28 s on 4 vCPUs (AMD EPYC)."]}}